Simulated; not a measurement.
{"formula": "LaFeO3", "space_group": "R-3c", "property": "magnetic ordering temperature, exchange couplings and magnons", "method": {"name": "r²SCAN linear response, with a classical Monte Carlo", "program": "The DFT code and UppASD 6.0.2"}, "notes": ["The spins are turned slightly, with all the electrons free to relax, and the energy is mapped on E = −Σ J e·e over pairs of unit vectors, so a positive J favours parallel spins.", "The magnons are from linear spin-wave theory without anisotropy.", "The response leaves out the U with which the crystal was relaxed.", "The Curie–Weiss temperature is much rougher than an ordering temperature, and can have the wrong sign where couplings compete.", "A coupling's neighbours are the number of such pairs that an atom of its first site has, on average.", "With the same couplings, quantum spins S would have mean-field and Curie–Weiss temperatures (S + 1)/S times as large as these classical ones.", "The remaining notes are on the crystal's structure and ground state.", "A real form can lie above another if it is made at high pressure or temperature. DFT can also misrank two forms, as r²SCAN puts rutile above anatase, and hcp Co above bcc.", "In our tests on oxides, the gap in r²SCAN with a U missed measured ones by 0.5 eV on average, and was about as often too wide as too narrow.", "r²SCAN+U can choose the wrong magnetic order, or give one to a crystal that really has none."], "values": {"neel_temperature_K": 666, "mean_field_temperature_K": 886, "curie_weiss_temperature_K": -803, "model_keeps_the_order": true, "magnon_bandwidth_meV": 101, "fastest_magnon_speed_km_per_s": 36, "mean_spins_with_what_they_induce_μB": {"Fe": 4.73}, "chief_couplings": [{"pair": "Fe–Fe", "distance_Å": 3.93, "neighbours": 6, "spins": "opposed", "J_meV": -36.0}, {"pair": "Fe–Fe", "distance_Å": 5.6, "neighbours": 6, "spins": "parallel", "J_meV": 0.45}, {"pair": "Fe–Fe", "distance_Å": 7.87, "neighbours": 6, "spins": "parallel", "J_meV": 1.5}]}, "measured": ["Measured on LaFeO3 (Pnma): Curie-Weiss temperature -2000 K (very approximate, Curie-Weiss law poorly obeyed).", "Measured on LaFeO3 (Pnma): Néel temperature 738 K.", "Measured on LaFeO3 (orthorhombic perovskite, Pnma): Néel temperature 740 K."], "structure": {"cell": {"a": 5.596, "c": 13.454}, "sites": [["La", "6a", 0, 0, 0.25], ["Fe", "6b", 0, 0, 0], ["O", "18e", 0.4301, 0, 0.25]], "relaxed_in": "r²SCAN+U (U = 2.5 eV on Fe)", "starting_structure": "a measured one from the Crystallography Open Database"}, "ground_state": {"method": "r²SCAN+U", "program": "dft", "energy_above_hull_meV_per_atom": 6, "magnetic_order": "antiferromagnetic"}, "notes_on_the_results": {"notes": ["In this calculation it is an insulator.", "All of one atom's couplings add up to: Fe +229 meV. In such a sum each counts as positive where it favours this order. The model fades them out between 7 and 14 Å, and each sum is of the faded ones, though the chief couplings are given whole. In the model, parallel spins lie 218 meV per spin above this order, with the structure held.", "In the model this order is stable against every small turn, so no spiral, canting or other order lies lower.", "The response is on a k-mesh of 243 points, with a smearing of 0.05 eV.", "For Cr, Mn, Fe and Ni, r²SCAN's couplings are usually too strong (judging by Alaei et al., arXiv:2504.15764). Classical spins order too low, which partly hides that in the temperature.", "The remaining notes are on the crystal's structure and ground state.", "The crystal lies 6 meV per atom above another structure of this formula, a measured one (COD 1561805) in space group Pnma."]}, "run_times": {"this_property": ["r²SCAN single point (10 atoms, 5×5×5 k-mesh, spin-polarised, light settings): 7 s on 4 vCPUs (AMD EPYC).", "r²SCAN single point with exchange couplings (10 atoms, 243 k-points, spin-polarised): 10 min on 4 vCPUs (Intel Xeon).", "UppASD, classical Heisenberg Monte Carlo temperature scan with the model's ground state and spin waves (2 spins and 178 couplings per cell, supercells of some thousands of spins): 2.0 min on 2 vCPUs (AMD EPYC).", "Together these used 45 vCPU-minutes."]}}